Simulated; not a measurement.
{"formula": "Cs2Li2SnCl6", "space_group": "C2/m", "property": "effective masses", "method": {"name": "r²SCAN+rVV10 without spin–orbit coupling or phonons, as the bare bands' conductivity masses, averaged over each edge's carriers at 300 K", "program": "The DFT code and BoltzTraP2 26.3.1", "known_error": "In our tests against HSE06 with spin–orbit coupling, r²SCAN's mean masses were 8% off for the electrons of 12 semiconductors and 13% off for the holes of nine, which were mostly too light."}, "notes": ["A carrier's mass is the harmonic mean over directions.", "The distance to the next band is the least at one k-point, among the states within 0.1 eV of the edge.", "Spin–orbit coupling on its heavy atoms can change the masses markedly.", "Coordinates of k are in the reciprocal axes of the conventional cell.", "The remaining notes are on the crystal's structure and ground state.", "The gap of a halide in r²SCAN+rVV10 is typically 25 to 35% too narrow, by our tests."], "values": {"electron_mass_mₑ": 0.88, "electron_masses_by_direction_mₑ": {"at 6° from the normal to the ab plane": 0.62, "along b": 0.88, "at 6° from a": 1.5}, "electron_density_of_states_mass_mₑ": 1.6, "effective_density_of_conduction_states_at_300_K_per_cm3": 5.3e+19, "conduction_bottom_at": "zone-boundary point k = (0.5, 0.5, 0)", "distance_to_the_next_conduction_band_eV": 0.28, "hole_mass_mₑ": 1.9, "hole_masses_by_direction_mₑ": {"at 4° from c": 1.2, "along b": 1.6, "at 4° from the normal to the bc plane": 12}, "hole_density_of_states_mass_mₑ": 3.6, "effective_density_of_valence_states_at_300_K_per_cm3": 1.7e+20, "valence_top_at": "near k = (0.02, 0.44, −0.49)", "distance_to_the_next_valence_band_eV": 1.63}, "structure": {"cell": {"a": 12.996, "b": 7.449, "c": 7.738, "beta": 116.19}, "sites": [["Cs", "4i", 0.219, 0, 0.6857], ["Li", "4i", 0.4318, 0, 0.2606], ["Sn", "2a", 0, 0, 0], ["Cl", "4i", 0.2422, 0, 0.1602], ["Cl", "8j", 0.0357, 0.252, 0.2923]], "relaxed_in": "r²SCAN+rVV10", "starting_structure": "a calculated one from the Alexandria database"}, "ground_state": {"method": "r²SCAN+rVV10", "program": "dft", "energy_above_hull_meV_per_atom": 74, "magnetic_order": "none"}, "run_times": {"this_property": ["r²SCAN+rVV10 single point with band energies, 5 runs (11 atoms, 3×3×3 k-mesh): from 7 s (bands at 55 k-points) to 36 s (bands at 320 k-points) on 16 vCPUs, summing to 86 s.", "r²SCAN+rVV10 single point with band energies (11 atoms, 3×3×3 k-mesh, bands at 1 k-point): 10 s on 4 vCPUs (Intel Xeon).", "BoltzTraP2, band interpolation and Boltzmann transport (11 atoms, 3 bands, 561 irreducible k-points): 7 s on 4 vCPUs (AMD EPYC).", "Together these used 24 vCPU-minutes."]}}